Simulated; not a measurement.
{"formula": "Cu3AuS2", "space_group": "P1", "property": "relaxed structure and formation energy", "method": {"name": "r²SCAN", "program": "dft", "known_error": "On compounds other than oxides and halides in our tests, it missed measured formation enthalpies by 0.06 eV per atom and volumes by 1.6% on average. Its competing phases and elements may have used any of our builds. Put on one zero, their energies agreed within 0.13 meV per atom in nine of ten, but about one magnetic run in fifty ended in another state."}, "notes": ["The values with spin–orbit coupling rest on a further run, with no atom moved. All the others leave it out.", "The hull is built from a list of measured and predicted phases of these elements, in the same method. Most of those were relaxed by a learned potential and then loosely by DFT, which in a few left the potential's cell as it was.", "In our tests the cohesive energies of 22 transition metals missed by 0.4 eV per atom on average, and a compound carries its elements' errors in proportion.", "A label such as Cu1 counts that element's sites, in the structure's order.", "The formation energy is relative to fcc Cu, fcc Au and orthorhombic S₈.", "r²SCAN puts Cu's and Ag's filled d levels too high, so such a compound's gap is typically 0.6 to 1.1 eV too narrow, and can close."], "caution": "Some of these results are doubtful; see the notes after them.", "structure": {"cell": {"a": 4.015, "b": 4.547, "c": 5.902, "alpha": 86.36, "beta": 88.67, "gamma": 77.95}, "sites": [["Cu", "1a", 0, 0, 0], ["Cu", "1a", 0.2867, 0.4772, 0.5858], ["Cu", "1a", 0.5649, 0.4271, 0.1937], ["Au", "1a", 0.7389, 0.9255, 0.5813], ["S", "1a", 0.4462, 0.1893, 0.8871], ["S", "1a", 0.992, 0.6392, 0.2781]], "relaxed_in": "r²SCAN", "before_relaxation": {"source": "a calculated one from the Alexandria database", "space_group": "P1", "cell": {"a": 4.043, "b": 4.71, "c": 5.894, "alpha": 86.29, "beta": 88.69, "gamma": 77.1}, "sites": [["Cu", "1a", 0, 0, 0], ["Cu", "1a", 0.2725, 0.4652, 0.582], ["Cu", "1a", 0.5607, 0.433, 0.1854], ["Au", "1a", 0.7351, 0.9263, 0.5771], ["S", "1a", 0.441, 0.1871, 0.8863], ["S", "1a", 0.9833, 0.6401, 0.272]]}}, "values": {"formation_energy_eV_per_atom": -0.174, "energy_above_hull_meV_per_atom": 48, "cohesive_energy_eV_per_atom": 3.68, "band_gap_eV": 0.56, "gap_is_direct": false, "least_direct_gap_eV": 1.0, "density_g_per_cm3": 7.13, "volume_Å3_per_atom": 17.53, "magnetic_order": "none", "formation_energy_with_spin_orbit_eV_per_atom": -0.17, "band_gap_with_spin_orbit_eV": 0.5, "least_direct_gap_with_spin_orbit_eV": 0.92, "dimensions_of_bonding": 3, "is_polar": true, "nearest_neighbours_Å": {"Cu–S": 2.17, "Au–S": 2.36}, "neighbours": {"Cu1": "3 S (1 at 2.22, 1 at 2.25 and 1 at 2.31 Å), 1 Cu at 2.63 Å and 1 Au at 2.77 Å [CuS₃, flat, with angles of 108, 125 and 126°]", "Cu2": "2 S at 2.17 and 2.19 Å (157° apart), 1 Cu at 2.55 Å and 3 Au (1 at 2.67, 1 at 2.77 and 1 at 3.00 Å)", "Cu3": "3 S (1 at 2.22, 1 at 2.27 and 1 at 2.36 Å) and 2 Cu at 2.55 and 2.63 Å [CuS₃, with angles of 95, 123 and 133°]", "Au": "2 S at 2.36 and 2.38 Å (175° apart) and 4 Cu (1 at 2.67, 2 at 2.77 and 1 at 3.00 Å)", "S1": "4 Cu at 2.17 to 2.31 Å and 1 Au at 2.38 Å", "S2": "4 Cu at 2.19 to 2.36 Å and 1 Au at 2.36 Å [distorted SCu₄Au square pyramid]"}, "lowest_mixture_of_other_formulas": [{"formula": "Cu3S2", "space_group": "P-42_1m", "share_of_atoms": 0.833, "formation_energy_eV_per_atom": -0.267, "structure_is_by_analogy": true}, {"formula": "Au", "share_of_atoms": 0.167}], "energy_above_that_mixture_meV_per_atom": 48}, "notes_on_the_results": {"notes": ["DFT reaches this structure both by itself and after a learned potential has taken the relaxation's first steps. No distortion of lower symmetry was looked for, except any that an order of spins or orbitals brings, so the crystal may be unstable against one.", "With a gap as narrow as this crystal's, r²SCAN can put the wrong valley lowest, as it does in Ge.", "Through their 3 S, Cu1 and Cu3 each share corners with 9 Cu (Cu–S–Cu 68 to 136°). Through its 2 S, Cu2 shares corners with 6 Cu (Cu–S–Cu 68 to 136°). That count leaves out Au.", "Another structure of this formula, one built by analogy in space group R32, lies 17 meV per atom above the crystal.", "No moments survive from a start with parallel spins.", "The band gap is indirect, from the zone-boundary point k = (0, 0, 0.5) to the zone-boundary point k = (0.5, 0.5, 0). The least direct gap lies at a point near k = (0.03, −0.02, 0.12). Here k is in the reciprocal axes of the conventional cell."]}, "run_times": {"relaxation_and_ground_state": ["The learned potential PET-MAD, first guess at the structure, which DFT may not use (6 atoms): 16 s on 4 vCPUs (Intel Xeon).", "r²SCAN single point, 6 runs (6 atoms): from 13 s (120 k-points) to 48 s (480 k-points) on 4 vCPUs (AMD EPYC), summing to 2.8 min.", "r²SCAN relaxation (6 atoms, 192 k-points, 6 steps): 13 s on 16 vCPUs (AMD EPYC).", "r²SCAN relaxation (6 atoms, 90 k-points, 6 steps): 19 s on 4 vCPUs (AMD EPYC).", "r²SCAN single point with band energies (6 atoms, 224 k-points, bands at 600 k-points): 16 s on 16 vCPUs (AMD EPYC).", "r²SCAN single point with band energies, 2 runs (6 atoms, 224 k-points): 19 s (bands at 15 k-points) and 21 s (bands at 59 k-points) on 4 vCPUs (AMD EPYC).", "r²SCAN+SOC single point with band energies (6 atoms, 120 k-points, bands at 15 k-points): 15 s on 16 vCPUs (AMD EPYC).", "Together these used 28 vCPU-minutes."]}}